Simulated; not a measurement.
{"formula": "MgAlO(AsO4)", "space_group": "C2/c", "property": "spin–orbit splittings at the band edges", "method": {"name": "r²SCAN with spin–orbit coupling", "program": "dft", "known_error": "In our tests on 11 semiconductors with no atom heavier than tellurium, r²SCAN's split-off energies were typically 5% under the measured ones (in Carrier and Wei, arXiv:cond-mat/0403409), while its gaps are usually too narrow, and its spin splittings have had only one test against measurement (Sakano et al., arXiv:1205.3005)."}, "notes": ["The bands, and so the gap, were made self-consistent with spin–orbit coupling, with no atom moved.", "The crystal has an inversion, which with time reversal keeps every level twofold, so no band's spins are split.", "Coordinates of k are in the reciprocal axes of the conventional cell.", "The remaining notes are on the crystal's structure and ground state.", "The gap in r²SCAN is typically 20 to 30% too narrow, by our tests."], "structure": {"cell": {"a": 7.261, "b": 8.125, "c": 6.844, "beta": 117.35}, "sites": [["Mg", "4e", 0, 0.298, 0.25], ["Al", "4a", 0, 0, 0], ["As", "4e", 0, 0.6388, 0.25], ["O", "4e", 0, 0.0611, 0.25], ["O", "8f", 0.0101, 0.2426, 0.5528], ["O", "8f", 0.1939, 0.4988, 0.3536]], "relaxed_in": "r²SCAN", "starting_structure": "a calculated one from the Alexandria database"}, "values": {"r²SCAN_gap_without_the_coupling_eV": 3.3, "r²SCAN_gap_with_the_coupling_eV": 3.3, "valence_top_at": "near k = (0.33, 0.01, 0.35)", "conduction_bottom_at": "Γ", "valence_spin_splitting_meV": 0, "valence_spin_splitting_coefficient_α_eV_Å": 0, "conduction_spin_splitting_meV": 0, "conduction_spin_splitting_coefficient_α_eV_Å": 0}, "ground_state": {"method": "r²SCAN", "program": "dft", "energy_above_hull_meV_per_atom": 54, "magnetic_order": "none"}, "notes_on_the_results": {"notes": ["Without the coupling, neither edge is a threefold level that lies clear of the other bands, so no split-off energy is given."]}, "run_times": {"this_property": ["r²SCAN+SOC single point with band energies (16 atoms, 63 k-points, with a search for the band edges over many further k-points): 17 s on 16 vCPUs (AMD EPYC)."]}}